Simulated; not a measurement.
{"formula": "Ba3Ga2As4", "space_group": "C2/m", "property": "relaxed structure and formation energy", "method": {"name": "r²SCAN+rVV10", "program": "dft"}, "notes": ["A learned potential took the relaxation's first steps, and DFT finished it. No distortion of lower symmetry was looked for, except any that an order of spins or orbitals brings, so the crystal may be unstable against one.", "The hull is built from a list of measured and predicted phases of these elements, in the same method. Most of those were relaxed by a learned potential and then loosely by DFT, which in a few left the potential's cell as it was.", "A label such as Ba1 counts that element's sites, in the structure's order.", "The formation energy is relative to bcc Ba, α-Ga and grey As."], "caution": "Some of these results are doubtful; see the notes after them.", "values": {"formation_energy_eV_per_atom": -1.025, "energy_above_hull_meV_per_atom": 61, "cohesive_energy_eV_per_atom": 3.8, "band_gap_eV": 0.0, "states_at_fermi_level_per_eV_per_atom": 0.05, "unenhanced_sommerfeld_coefficient_mJ_per_K2_per_mol_of_atoms": 0.11, "density_g_per_cm3": 5.41, "volume_Å3_per_atom": 29.02, "magnetic_order": "none", "dimensions_of_bonding": 3, "is_polar": false, "nearest_neighbours_Å": {"Ga–As": 2.4, "Ba–As": 3.18}, "neighbours": {"Ba1": "6 As (4 at 3.20 and 2 at 3.40 Å) [BaAs₆ octahedron, angles 82 to 98°]", "Ba2": "7 As (3 at 3.18 to 3.21 and 4 at 3.67 to 3.74 Å)", "Ga": "4 As (1 at 2.40, 1 at 2.56 and 2 at 2.66 Å) [GaAs₄ tetrahedron, uneven bonds, angles 101 to 117°]", "As1": "3 Ga (1 at 2.56 and 2 at 2.66 Å) and 5 Ba (1 at 3.40, 2 at 3.67 and 2 at 3.74 Å)", "As2": "1 Ga at 2.40 Å and 5 Ba (2 at 3.18, 2 at 3.20 and 1 at 3.21 Å)"}, "shortest_distances_of_other_pairs_Å": {"Ga–Ga": 3.33, "Ba–Ga": 3.69, "Ba–Ba": 3.96}, "lowest_mixture_of_other_formulas": [{"formula": "Ba7Ga4As9", "space_group": "Pmmn", "share_of_atoms": 0.889, "formation_energy_eV_per_atom": -1.121, "structure_is_from": "the Materials Project"}, {"formula": "BaGa2As2", "space_group": "P2_1/c", "share_of_atoms": 0.111, "formation_energy_eV_per_atom": -0.814, "structure_is_from": "the Materials Project"}], "energy_above_that_mixture_meV_per_atom": 61}, "structure": {"cell": {"a": 14.743, "b": 4.333, "c": 9.735, "beta": 122.87}, "sites": [["Ba", "2a", 0, 0, 0], ["Ba", "4i", 0.3725, 0, 0.2729], ["Ga", "4i", 0.3115, 0, 0.6543], ["As", "4i", 0.1143, 0, 0.412], ["As", "4i", 0.3149, 0, 0.9037]], "relaxed_in": "r²SCAN+rVV10", "before_relaxation": {"source": "a calculated one from the Alexandria database", "space_group": "C2/m", "cell": {"a": 15.002, "b": 4.403, "c": 9.896, "beta": 123.06}, "sites": [["Ba", "2a", 0, 0, 0], ["Ba", "4i", 0.3704, 0, 0.2693], ["Ga", "4i", 0.3121, 0, 0.6528], ["As", "4i", 0.1139, 0, 0.412], ["As", "4i", 0.3157, 0, 0.9037]]}}, "notes_on_the_results": {"notes": ["The states at the Fermi level are averaged over about 0.1 eV. Its bands overlap so little that this average may be what gives it most of them, so they and the Sommerfeld coefficient are only rough.", "Through its 6 As, Ba1 shares edges with 8 Ba and 4 Ga, and corners with 8 Ba (Ba–As–Ba 139 to 166°) and 2 Ga. Through its 7 As, Ba2 shares faces with 3 Ba, edges with 7 Ba and 4 Ga, and corners with 4 Ba and 7 Ga. Through its 4 As, Ga shares edges with 6 Ba and 2 Ga, and corners with 8 Ba and 2 Ga (Ga–As–Ga 109°).", "Another structure of this formula, one built by analogy with a form of Sr₃Ga₂As₄, in space group C2/c, lies 49 meV per atom below the crystal. That structure has a formation energy of −1.074 eV per atom and 29.7 Å³ per atom, and is listed with 18 atoms in its primitive cell. On its own mesh of k-points, that structure's gap is 1.2 eV in r²SCAN+rVV10.", "No moments survive from a start with parallel spins.", "It has no gap, as the valence and conduction bands overlap, by at least 0.04 eV.", "Its bands, in r²SCAN+rVV10, touch or overlap only slightly, and that functional can close a real gap."], "on_the_method": {"known_error": "On compounds with a large volume per atom in our tests, it missed measured formation enthalpies by 0.06 eV per atom and volumes by 1.7% on average. Its competing phases and elements may have used any of our builds. Put on one zero, their energies agreed within 0.13 meV per atom in nine of ten, but about one magnetic run in fifty ended in another state."}}, "run_times": {"relaxation_and_ground_state": ["The learned potential PET-MAD, first guess at the structure, which DFT may not use (9 atoms): 10 s on 4 vCPUs (Intel Xeon).", "r²SCAN+rVV10 single point, 2 runs (9 atoms): 14 s (135 k-points, light settings) and 19 s (48 k-points, spin-polarised) on 4 vCPUs.", "r²SCAN+rVV10 single point, 2 runs (9 atoms): 7 s (135 k-points, spin-polarised, light settings) and 13 s (375 k-points) on 16 vCPUs (AMD EPYC).", "r²SCAN+rVV10 relaxation (9 atoms, 144 k-points, 6 steps): 17 s on 16 vCPUs (AMD EPYC).", "r²SCAN+rVV10 single point with band energies, 3 runs (9 atoms, 200 k-points): from 9 s (bands at 19 k-points) to 15 s (bands at 241 k-points) on 16 vCPUs (AMD EPYC), summing to 34 s.", "Together these used 22 vCPU-minutes."]}}